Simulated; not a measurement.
{"formula": "Ta4Nb2Fe7", "space_group": "R-3m", "property": "plasma frequency and Fermi velocity", "method": {"name": "r²SCAN", "program": "The DFT code and BoltzTraP2 26.3.1", "known_error": "In our tests on 28 metals, its plasma frequencies missed the measured ones by 13% in the median and were mostly too high, most of all in the magnets Fe and FeSn, at 1.7 and 2.6 times the measured."}, "notes": ["BoltzTraP2 interpolated the bands from 3698 irreducible k-points. The sums over the Fermi surface are at 300 K, without spin–orbit coupling. The plasma frequency is Drude's, unscreened. All electrons are taken to have one mean free path λ, which isn't calculated. Correlations that make electrons heavier are left out.", "These are the figures of the magnetic order that is given, and can change much with that order.", "The remaining notes are on the crystal's structure and ground state.", "r²SCAN puts the magnetic metals Cr, Fe and Co too low in energy beside many of their compounds, so one that has been made can seem unstable, most of all where that element is among its competing phases.", "A non-collinear magnetic order, of which none was calculated, may be lower.", "r²SCAN can give a metal moments that are too large, or that the real one lacks, and can choose the wrong order."], "structure": {"cell": {"a": 4.901, "c": 26.914}, "sites": [["Ta", "6c", 0, 0, 0.168], ["Ta", "6c", 0, 0, 0.4519], ["Nb", "6c", 0, 0, 0.3482], ["Fe", "3a", 0, 0, 0], ["Fe", "18h", 0.1662, 0.8338, 0.7419]], "relaxed_in": "r²SCAN", "starting_structure": "a calculated one, made by putting other elements into a structure from the Materials Project or the Crystallography Open Database and relaxing it with the learned potential PET-OMat"}, "values": {"plasma_frequency_eV": 2.23, "rms_fermi_velocity_1e5_m_per_s": 1.89, "resistivity_times_mean_free_path_1e-16_ohm_m2": 20.5, "lowest_plasma_frequency_eV": 1.44, "highest_plasma_frequency_eV": 2.53, "resistivity_times_mean_free_path_along_best_axis_1e-16_ohm_m2": 16.1, "resistivity_times_mean_free_path_along_worst_axis_1e-16_ohm_m2": 45.4}, "ground_state": {"method": "r²SCAN", "program": "dft", "energy_above_hull_meV_per_atom": 3, "magnetic_order": "antiferromagnetic"}, "notes_on_the_results": {"notes": ["The plasma frequency is 2.53 eV in the ab plane and 1.44 along c, with a root mean square of 2.23. On their own k-mesh, these sums have 0.77 states per eV and atom at the Fermi level.", "The resistivity times λ is 16.1 × 10⁻¹⁶ Ω m² in the ab plane and 45.4 along c, with a harmonic mean of 20.5."]}, "run_times": {"this_property": ["r²SCAN single point with band energies, 34 runs (26 atoms, 256 k-points, spin-polarised): from 47 s (bands at 28 k-points) to 3.1 min (bands at 234 k-points) on 16 vCPUs (AMD EPYC), summing to 75 min.", "BoltzTraP2, band interpolation and Boltzmann transport, 5 runs (26 atoms, 26 bands): from 5 s (28 irreducible k-points) to 13 s (1,169 irreducible k-points) on 4 vCPUs (AMD EPYC), summing to 37 s.", "BoltzTraP2, band interpolation and Boltzmann transport (26 atoms, 26 bands, 3,698 irreducible k-points): 98 s on 32 vCPUs (AMD EPYC).", "Together these used 21 vCPU-hours."]}}